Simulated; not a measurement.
{"formula": "HgS2O6F2", "space_group": "P-3", "property": "electric field gradients and quadrupole couplings", "method": {"name": "r²SCAN+rVV10", "program": "dft", "known_error": "These runs use's own PAW data, which differ from the ground state's."}, "notes": ["The gradients are for atoms at rest. Vzz is the tensor's principal value of largest size. A coupling is the size of eQVzz/h, for the isotope's tabulated quadrupole moment Q (Stone, IAEA, INDC(NDS)-0833, 2021).", "Spin–orbit coupling is left out, which can move the gradients at and beside Hg. In our tests it moved some heavy elements' by next to nothing, and Bi's in Bi₂Se₃ by over half.", "We haven't compared a gradient at Hg with measurement, so the known error doesn't cover it.", "The remaining notes are on the crystal's structure and ground state.", "The gap in r²SCAN+rVV10 is typically 20 to 30% too narrow, by our tests."], "structure": {"cell": {"a": 5.114, "c": 7.044}, "sites": [["Hg", "1a", 0, 0, 0], ["S", "2d", "1/3", "2/3", 0.244], ["O", "6g", 0.054, 0.3947, 0.1954], ["F", "2d", "1/3", "2/3", 0.4654]], "relaxed_in": "r²SCAN+rVV10", "starting_structure": "a calculated one from the Alexandria database"}, "values": {"sites": {"Hg": {"Vzz_1e21_V_per_m2": -2.67, "asymmetry": 0.0, "Vzz_axis": "along c", "isotope": "201Hg", "quadrupole_coupling_size_MHz": 25.0, "highest_NQR_line_MHz": 12.5}, "S": {"Vzz_1e21_V_per_m2": 8.65, "asymmetry": 0.0, "isotope": "33S", "quadrupole_coupling_size_MHz": 14.5, "highest_NQR_line_MHz": 7.26}, "O": {"Vzz_1e21_V_per_m2": 13.1, "asymmetry": 0.22, "isotope": "17O", "quadrupole_coupling_size_MHz": 8.08, "highest_NQR_line_MHz": 2.4}, "F": {"Vzz_1e21_V_per_m2": 24.3, "asymmetry": 0.0}}}, "ground_state": {"method": "r²SCAN+rVV10", "program": "dft", "energy_above_hull_meV_per_atom": 0, "magnetic_order": "none"}, "run_times": {"this_property": ["r²SCAN+rVV10 single point with electric field gradients (11 atoms, 288 k-points): 26 s on 4 vCPUs (Intel Xeon)."]}}